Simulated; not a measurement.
{"formula": "YTa2Al4", "space_group": "I4/mmm", "property": "Bader charges", "method": {"name": "r²SCAN, with Bader's analysis of the density", "program": "our DFT code", "known_error": "In our tests on over 100 crystals, our DFT code's and VASP's mean charges of an element differed by 0.01 e in the median, and by about 0.3 e at most, in perchlorates, where our DFT code's match a calculation with all the electrons."}, "notes": ["A Bader charge is not an oxidation state: in a salt it's usually smaller, and in an alloy it also counts how the atoms share the space.", "Our own script averages the atoms' charges, and gives any maximum of the density on a bond between two like atoms of a non-metal or metalloid to those atoms.", "Electrons between the atoms, as in an electride, count as an atom's unless the density has a maximum there.", "The values leave out spin–orbit coupling."], "values": {"mean_charges_e": {"Y": 1.57, "Ta": -0.21, "Al": -0.29}, "mean_basin_volumes_Å3": {"Y": 15.7, "Ta": 21.0, "Al": 17.7}}, "structure": {"cell": {"a": 6.859, "c": 5.459}, "sites": [["Y", "2a", 0, 0, 0], ["Ta", "4d", 0, 0.5, 0.25], ["Al", "8h", 0.306, 0.306, 0]], "relaxed_in": "r²SCAN", "starting_structure": "a calculated one, made by putting other elements into a structure from the Materials Project or the Crystallography Open Database and relaxing it with the learned potential PET-OMat"}, "ground_state": {"method": "r²SCAN", "program": "our DFT code", "energy_above_hull_meV_per_atom": 6, "magnetic_order": "none"}, "run_times": {"this_property": ["Our DFT code, r²SCAN single point with Bader charges (7 atoms, 9×9×9 k-mesh): 13 s on 4 vCPUs (AMD EPYC)."]}}